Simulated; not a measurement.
{"formula": "CrRu5", "space_group": "Amm2", "property": "magnetic moments under pressure", "method": {"name": "r²SCAN, from cells of slightly less and more volume with the shape and atoms relaxed, at 0 K", "program": "dft", "known_error": "In our tests of r²SCAN on three strongly magnetic metals, the net moment's fall with pressure was within 12% of the measured one in two of them, but three times too small in YFe₂, and in 29 crystals whose d ln m/d ln V was 1 or more, another meta-GGA found no magnetic order in half, and typically differed by a factor of two in the rest."}, "notes": ["The remaining notes are on the crystal's structure and ground state.", "r²SCAN puts the magnetic metals Cr, Fe and Co too low in energy beside many of their compounds, so one that has been made can seem unstable, most of all where that element is among its competing phases.", "r²SCAN can give a metal moments that are too large, or that the real one lacks, and can choose the wrong order."], "caution": "The crystal's structure or ground state is in some doubt; see the notes after the results.", "structure": {"cell": {"a": 4.254, "b": 2.703, "c": 13.961}, "sites": [["Cr", "2a", 0, 0, 0], ["Ru", "2a", 0, 0, 0.3335], ["Ru", "2a", 0, 0, 0.6659], ["Ru", "2b", 0.5, 0, 0.11], ["Ru", "2b", 0.5, 0, 0.4473], ["Ru", "2b", 0.5, 0, 0.7794]], "relaxed_in": "r²SCAN", "starting_structure": "a calculated one from the Alexandria database"}, "values": {"log_moment_slope_with_log_volume": 3.09, "hydrostatic_bulk_modulus_GPa": 285}, "ground_state": {"method": "r²SCAN", "program": "dft", "energy_above_hull_meV_per_atom": 41, "magnetic_order": "antiferromagnetic"}, "notes_on_the_results": {"notes": ["With 2% less and more volume (steps of 0.02 in ln V), and the shape and atoms relaxed, in the same magnetic order, the pressure changes by +5.98 and −5.43 GPa, which is a bulk modulus of 285 GPa. Each 1% of volume changes a by 0.31%, b by 0.34% and c by 0.35%.", "The integral of the spin density's size, which is 0.48 μB per atom, changes by −6.44% when squeezed and by +5.93% when stretched, so d ln m/d ln V is 3.09.", "The remaining notes are on the crystal's structure and ground state.", "Another structure of this formula, one from Alexandria in space group Cm, lies 7 meV per atom below the crystal."]}, "run_times": {"this_property": ["r²SCAN relaxation in a fixed cell, 7 runs (12 atoms, 540 k-points, spin-polarised): from 76 s (2 steps) to 4.8 min (4 steps) on 16 vCPUs (Intel Xeon), summing to 18 min."]}}